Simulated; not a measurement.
{"formula": "NaMn(SO4)2", "space_group": "C2/m", "property": "orbital make-up of the electronic states", "method": {"name": "r²SCAN+U (U = 1.7 eV on Mn), with Löwdin's projections of the states", "program": "our DFT code", "known_error": "In our tests on eleven compounds of Cr to Ni, VASP's U, which acts on other orbitals than our DFT code's, gave the d states 1 to 9 points more of the valence edge, in one made the lowest empty state another band's, and moved the d states' centre up by up to 0.4 eV and the anion's p down by up to 0.6 in the five where those were compared, while another choice of orbitals often changes a share by 10 to 60% of itself."}, "notes": ["Our DFT code projects the states on free atoms' orbitals, made orthogonal by Löwdin's method, and our own script averages over energy, so counts and shares are approximate.", "A shell's centre is the mean energy of the middle 80% of its filled states, over all its element's atoms, and its marks are the means around their 10% and 90% points. Its count includes its share of the bonds, so a formally empty shell has one too.", "What a shell has below the lowest energy that is counted, as in the 2s bands of N, O and F, is left out, so its count can be short.", "Energies are from the valence-band top, and states are counted down to −12 eV. A shell may have gaps between its marks, so its centre is a mean and needn't be a level. Weight in a distant band can pull a mark far out, and the centre too.", "The U lowers the filled states of the shell that it acts on and raises the empty ones, so these figures depend on its size.", "The shares of the highest filled and the lowest empty state are means over any states that are degenerate with them. Those within 0.3 eV can differ, since a flatter band nearby can outweigh that state.", "The rest of the states lies in shells that aren't named, such as most elements' outer s, or in no orbital, as between the atoms. Most metals' empty p shells aren't projected on, so their neighbours' counts and shares take in part of that weight.", "The remaining notes are on the crystal's structure and ground state.", "In our tests on oxides, the gap in r²SCAN with a U missed measured ones by 0.5 eV on average, and was about as often too wide as too narrow.", "r²SCAN+U can choose the wrong magnetic order, or give one to a crystal that really has none."], "caution": "The crystal's structure or ground state is in some doubt; see the notes after the results.", "values": {"filled_shells": {"Mn 3d": {"electrons_per_atom": 4.9, "centre_eV": -3.62, "lower_mark_eV": -6.6, "upper_mark_eV": -0.9}, "S 3p": {"electrons_per_atom": 1.2, "centre_eV": -6.59, "lower_mark_eV": -7.9, "upper_mark_eV": -3.4}, "O 2p": {"electrons_per_atom": 4.9, "centre_eV": -3.4, "lower_mark_eV": -7.6, "upper_mark_eV": -0.8}}, "shares_within_0.3_eV_of_the_valence_band_top_percent": {"O 2p": 66, "Mn 3d": 30, "S 3p": 1, "the rest": 4}, "shares_within_0.3_eV_of_the_conduction_band_bottom_percent": {"Mn 3d": 56, "O 2p": 34, "S 3p": 1, "the rest": 8}, "shares_of_the_highest_filled_state_percent": {"O 2p": 69, "Mn 3d": 27, "the rest": 3}, "shares_of_the_lowest_empty_state_percent": {"Mn 3d": 58, "O 2p": 31, "S 3p": 2, "the rest": 9}}, "structure": {"cell": {"a": 7.802, "b": 5.271, "c": 7.117, "beta": 93.98}, "sites": [["Na", "2a", 0, 0, 0], ["Mn", "2c", 0, 0, 0.5], ["S", "4i", 0.3638, 0, 0.7257], ["O", "4i", 0.2391, 0, 0.5541], ["O", "4i", 0.2819, 0, 0.9006], ["O", "8j", 0.0273, 0.2702, 0.2897]], "relaxed_in": "r²SCAN+U (U = 1.7 eV on Mn)", "starting_structure": "a calculated one, made by putting other elements into a structure from the Materials Project or the Crystallography Open Database and relaxing it with the learned potential PET-OMat"}, "ground_state": {"method": "r²SCAN+U", "program": "our DFT code", "energy_above_hull_meV_per_atom": 0, "magnetic_order": "antiferromagnetic"}, "notes_on_the_results": {"notes": ["The remaining notes are on the crystal's structure and ground state.", "The electrons with a U may settle in several states, and this is the lowest that a search found in this cell."]}, "run_times": {"this_property": ["Our DFT code, r²SCAN+U single point with density of states (24 atoms, 96 k-points, 832-point k-mesh for the density of states, spin-polarised): 4.5 min on 16 vCPUs (Intel Xeon)."]}}